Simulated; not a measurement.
{"formula": "Er2Si2O7", "space_group": "C2/m", "property": "vacancy", "of": {"defect": "O vacancy", "site": ["O", "2c", 0, 0, 0.5], "charge": 0}, "method": {"name": "r²SCAN supercell, relaxed in a fixed cell", "program": "our DFT code", "known_error": "In 25 pure metals the vacancy's energy was 0.3 eV from the measured one on average and up to 1.1 eV off, and O's in twelve oxides 0.8 eV and up to 1.9; no alloy or metallic compound was checked, and of magnetic compounds only two oxides, whose O vacancies were 0.3 and 0.9 eV too high."}, "notes": ["It is in a supercell of 88 atoms that repeats every 10.4 Å.", "The 4f electrons of Er are held in the core, so a vacancy's electrons or holes can't change their number here. If they do in the real crystal, the vacancy takes less energy.", "In the compound the chemical potential of O is at most its element's, and wherever it is lower, the vacancy costs less by as much.", "Only the neutral defect was calculated, though in a crystal with a gap a charged one may cost less.", "An element's sites are numbered in the order in which the structure lists them.", "The remaining notes are on the crystal's structure and ground state.", "Er is calculated as trivalent, with its 4f electrons held in the core, so their moment and levels are left out. Its PAW file is pslibrary's, regenerated with an added f projector that was set by agreement with VASP.", "The gap in r²SCAN is usually too narrow, but the 4f levels that are left out, above all Pr's and Tb's, can really lie inside a wide gap, and make the real one narrower still."], "values": {"formation_energy_with_its_atom_put_in_its_element_eV": 6.03, "the_same_with_no_atom_moved_eV": 6.72, "element_as": "O₂ molecules", "change_of_net_moment_without_4f_moments_muB": 0.0}, "structure": {"cell": {"a": 6.809, "b": 8.89, "c": 4.724, "beta": 101.92}, "sites": [["Er", "4g", 0, 0.3069, 0], ["Si", "4i", 0.2195, 0, 0.4122], ["O", "2c", 0, 0, 0.5], ["O", "4i", 0.3826, 0, 0.7155], ["O", "8j", 0.2366, 0.1505, 0.2209]], "relaxed_in": "r²SCAN", "starting_structure": "a calculated one from the Materials Project"}, "ground_state": {"method": "r²SCAN", "program": "our DFT code", "energy_above_hull_meV_per_atom": 0, "magnetic_order_without_4f_moments": "none"}, "notes_on_the_results": {"notes": ["Of the sites that DFT relaxed, the cheapest is O1.", "Relaxing moves the nearest atoms: 2 Si by 0.31 Å inwards. The distances that shorten by 0.4 Å or more, to under 3.6 Å, are 1 Si–Si from 3.26 to 2.64 Å and 2 O–Si from 4.02 to 3.53 Å.", "The crystal's gap in r²SCAN is 5.44 eV, and the vacancy leaves 2.0 electrons in it, about 1.0 eV above the valence band.", "A learned potential (PET-OMat) gave DFT its first guesses, and found no other low minimum by pushing the atoms around this vacancy. From the undistorted crystal, DFT reached the same energy. Also relaxed: O2, 0.42 eV higher (its largest move is Si's 0.23 Å and its highest filled level lies about 2.0 eV above the valence band); O3, 0.56 eV higher (its largest move is Si's 0.21 Å and its highest filled level lies about 2.0 eV above the valence band)."]}, "run_times": {"this_property": ["The learned potential PET-OMat, relaxations of a supercell with a vacancy (87 atoms, 3 defect positions): 62 s on 16 vCPUs (AMD EPYC).", "Our DFT code, r²SCAN relaxation in a fixed cell, 4 runs (9 k-points): from 26 s (88 atoms, 5 steps) to 80 s (87 atoms, 7 steps) on 16 vCPUs (Intel Xeon), summing to 3.3 min.", "Our DFT code, r²SCAN relaxation in a fixed cell (87 atoms, 9 k-points, 7 steps): 87 s on 4 vCPUs (Intel Xeon 6975P-C).", "Our DFT code, r²SCAN single point, 8 runs (87 atoms): from 14 s (16 k-points) to 1.8 min (9 k-points, spin-polarised) on 16 vCPUs, summing to 6.1 min.", "Our DFT code, r²SCAN single point, 6 runs: from 4 s (11 atoms, 72 k-points) to 1.9 min (87 atoms, 9 k-points, spin-polarised) on 4 vCPUs, summing to 5.2 min.", "Together these used 3.2 vCPU-hours.", "Its runs, timed or not, include those on the perfect crystal, but not any shared ones behind its element's energy."]}}